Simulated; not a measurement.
{"formula": "BiTa7O19", "space_group": "P-6c2", "property": "point defect", "of": {"defect": "Cl on O's site", "site": ["O", "12l", 0.0991, 0.3832, 0.0571]}, "method": {"name": "r²SCAN supercell at one k-point, searched from several starting structures in PBEsol, relaxed in VASP, given its energies by single points in our DFT code, corrected for its size, and set against HSE06's band edges", "program": "VASP 6.6.1 for the supercells' structures, with our DFT code for their energies, our DFT code for the band edges and the permittivity, and pydefect 0.10.1 for the correction", "known_error": "Twenty donors' levels were 0.15 eV from measured ones on average, but the seven deeper than 0.1 eV were 0.4 off and the worst 1.4; formation energies were 0.5 eV off for Schottky and Frenkel pairs, nearly all in halides, and a like calculation of neutral oxygen vacancies was 0.8 eV off. All those tests but the oxygen vacancies' had VASP's energies for the supercells, and not our DFT code's. The cells weren't relaxed again in our DFT code, which would usually change the energies only slightly."}, "notes": ["Only the nearest neighbours are listed, so longer bonds may be left out. In such a compound of Bi and Ta, HSE06's gap may be too wide as well as too narrow, and the levels' depths err with it. The edges' error also passes into the formation energies of charged states, and of those with a shallow or localised carrier.", "The remaining notes are on the crystal's structure and ground state.", "With spin–orbit coupling a gap in r²SCAN is usually too narrow, so it needn't be nearer the real one than the gap without."], "caution": "Some of these results are doubtful; see the notes after them.", "structure": {"cell": {"a": 6.226, "c": 20.055}, "sites": [["Bi", "2a", 0, 0, 0], ["Ta", "2c", "1/3", "2/3", 0], ["Ta", "12l", 0.0266, 0.3341, 0.1564], ["O", "4g", 0, 0, 0.134], ["O", "4h", "1/3", "2/3", 0.1669], ["O", "6k", 0.0437, 0.2922, 0.25], ["O", "12l", 0.0991, 0.3832, 0.0571], ["O", "12l", 0.4209, 0.0875, 0.6537]], "relaxed_in": "r²SCAN", "starting_structure": "a measured one from the Crystallography Open Database"}, "values": {"host_band_gap_eV": 4.42, "stable_charges": [1, 0], "further_charges_may_be_stable": true, "transition_levels": [{"charges": "+1/0", "above_valence_band_eV": null, "below_conduction_band_eV": null}], "formation_energy_with_fermi_level_at_valence_band_top_eV": {"+1": -1.99, "0": null}, "formation_energy_with_fermi_level_in_mid_gap_eV": 0.22, "growth_for_these_energies": {"favours_the_defect": "most", "chemical_potentials_from_elements_at_0_K_eV": {"Cl": -1.57, "O": -2.67}, "in_equilibrium_with": ["elemental Bi", "solid Ta₂O₅ (structure by analogy)", "solid BiOCl from the Materials Project"]}, "unpaired_electrons": {"+1": 0, "0": 1}}, "ground_state": {"method": "r²SCAN", "program": "our DFT code", "energy_above_hull_meV_per_atom": 0, "magnetic_order": "none"}, "notes_on_the_results": {"notes": ["Charges from +1 to −1 were calculated, in a supercell of 162 atoms whose images lie 10.8 Å apart. There, at one mean-value k-point, away from Γ, VASP relaxed twelve defect structures with PBEsol, and then, with r²SCAN, the best at each charge that the defect held. A relaxation stops, often at its first step in the second functional, once it is predicted to gain under 4 meV more in the first or 8 meV in the second, and that gain is counted. One that runs out of steps may have up to 50 meV left. The size correction (after Kumagai and Oba) uses a static permittivity of 40 to 75 by axis. Of three sites it is on the one that is lowest at a charge of +1, by 1.19 and 2.68 eV in PBEsol. Its other charges were started only there, and on another site its levels may differ. Of the five sites that O has, only three were calculated.", "Aligned by the mean electrostatic potential, HSE06's valence-band top lies 0.55 eV below r²SCAN's, and its conduction-band bottom 0.30 eV above r²SCAN's, whose gap is 3.57 eV with the supercell's settings. These values leave out spin–orbit coupling, which narrows the ground state's gap by 0.31 eV. Unless it is said below, a deep level stays put while those edges move, so its depth changes by that edge's shift.", "The formation energies and levels are from single points in our DFT code with r²SCAN, at the same k-point, on the structures that VASP relaxed: the perfect cell's and the defect's at a charge of +1, and also as the trapped electron distorts it. The elements' energies are our DFT code's too, as the chemical potentials are. The structures, the spins, the orbitals that decide which states count and the relaxation that follows a capture are VASP's. So are r²SCAN's own gap and band edges above.", "It isn't known whether the defect can turn negative.", "At a charge of +1, it has 2 Ta at 2.63 to 2.66 Å, 1 Bi at 2.79 Å and 6 O at 2.82 to 3.04 Å, where O had 2 Ta at 1.99 to 2.03 Å, 1 Bi at 2.43 Å and 6 O at 2.56 to 3.09 Å, and lies 1.0 Å off the site. At a charge of 0 the defect has the localised electron. 26% of its orbital is on one Ta, with 34% in all on three more Ta, up to 5.3 Å away. The first Ta's 6 bonds to O, of 1.82 to 2.27 Å, lengthen by between 0.00 and 0.05 Å, and its bond to Cl, of 2.63 Å, shortens by 0.02 Å.", "The following capture's numbers are only for information, and aren't settled, since the energy of one of its two charges isn't. At a charge of 0 the defect can capture a hole from the valence-band top, which frees 4.09 eV. The atoms then move, by 1.8 amu^½ Å in mass-weighted distance, and give 0.34 eV to phonons, so the emission peaks at 3.75 eV. Of that relaxation, 0.15 eV is the correction for the cell's size, mostly for the ions' polarisation beyond it. The motion and its forces are only those within the cell. By the forces that set off that motion, the phonons' mean energy is 77 meV, and so the Huang–Rhys factor is 4.3. That makes the band 0.38 eV wide at half its height in the cold, and 0.40 eV at 300 K. The two states' parabolas cross 10.5 eV up, which is the classical barrier to capture without light. Any error in HSE06's gap passes into these energies.", "At a charge of −1 the extra electrons spread widely from each of the search's usual starting structures that settled in PBEsol, whose conduction band lies too low. So four distorted starting structures were relaxed again at a k-point where that band lies 0.05 eV higher. None gave a settled structure with those electrons localised in the gap. A DX centre isn't ruled out.", "At a charge of 0 the electron is loosely trapped. In our tests such ones came out up to 1.1 eV deeper than in HSE06, so that charge's energy and levels aren't settled.", "These numbers aren't settled, and are only for information. With the Fermi level at the valence-band top, the formation energy came out at 2.10 eV at a charge of 0. A localised carrier's energy is from an orbital of the distorted cell without it, and moves with its band edge from r²SCAN to HSE06. Counted from the valence-band top, the runs put the level (+1/0) at 4.09 eV.", "Cl₂ and O₂ are taken as no richer than at 1000 K and 1 bar, and all else is at 0 K. With the Fermi level less than 1.99 eV above the valence-band top its energy is below zero, so it would form until it had pushed the Fermi level back. The supercell's shape and volume were held, and the strain around this Cl reaches its images, so the formation energies may be too high or too low.", "The remaining notes are on the crystal's structure and ground state.", "The ground state's band edges weren't searched for again with spin–orbit coupling, so its gap with that may be too wide.", "Without spin–orbit coupling, a wide gap in r²SCAN of an oxide of Bi is typically within about 10% of the measured edge of absorption."]}, "run_times": {"this_property": ["Our DFT code, r²SCAN single point, 4 runs: from 49 s (54 atoms, 32 k-points) to 5.9 min (162 atoms, 1 k-point, charged cell) on 4 vCPUs, summing to 14 min.", "Our DFT code, HSE06 single point with band energies (54 atoms, 9 k-points, bands at 1 k-point): 3.2 min on 16 vCPUs (AMD EPYC).", "Our DFT code, r²SCAN single point with band energies (54 atoms, 50 k-points, bands at 4 k-points): 45 s on 4 vCPUs (Intel Xeon 6975P-C).", "Our DFT code, r²SCAN DFPT Γ-point phonons, permittivity and Born charges with their ground state (54 atoms, 32 k-points, further k-points of its own for the field's response): 8.1 min on 16 vCPUs (AMD EPYC).", "pydefect, finite-size charge corrections, 18 runs: 2 to 8 s each on 4 vCPUs, summing to 67 s.", "Our DFT code, r²SCAN single point with band energies (54 atoms, 50 k-points, bands at 13 k-points): 1.8 min on 4 vCPUs (Intel Xeon).", "Its runs, timed or not, include those on the perfect crystal, and any on an element, but not those behind its hull of competing phases."]}}